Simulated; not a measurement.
{"material": "amorphous Zr₀.₆Al₀.₄O₁.₃₁N₀.₃₃ on GaN", "family": "amorphous insulators on GaN and silicon carbide", "design": {"channel": "GaN", "host": "Zr", "guest": "Al", "share": 0.4, "nitrogen": 0.2}, "what": "one periodic stack of amorphous Zr₀.₆Al₀.₄O₁.₃₁N₀.₃₃ and GaN(0001), with two interfaces", "formula": "Al18Ga120Zr27H18N136O66", "method": "Quenched from the melt with the learned potential PET-MAD, and partly relaxed in r²SCAN with the channel's inner planes held. The barriers use this stack's line-up, HSE06 edges for the channel, and dielectric-dependent PBE0 edges for the vibrating glass. The channel is two mirrored halves, whose backs are capped with hydrogen and face each other across a gap.", "check_against_measurements": {"summary": "Barriers for holes were compared with 18 photoemission values from three groups, mostly of simple oxides on GaN. A change of insulator within one group's values was 0.63 eV off, against 1.03 eV for predicting no change, but among the metal oxides alone it was hardly better than predicting no change. Barriers for electrons failed the same check (1.6 eV off, no better than no change), and oxynitrides, the interface's own dipole and the other properties are unchecked.", "properties": {"barrier for holes": {"bar": "missed, with an error in a change of 0.63 eV, where 0.5 was allowed and predicting no change gives 1.03", "least_change_taken_as_resolved": "0.65 eV"}}, "failed": {"barrier for electrons": "an error in a change of 1.63 eV, against a bar of 0.50 and 1.60 for predicting no change"}}, "known_limit": "Against 12 measured cases on GaN and SiC, ten of this method's conduction edges were within about 0.8 eV, as often high as low. MgO's was about 3 eV too low, and that of an oxide of Al and Ti 1.5 eV too high. So a change in the barrier for electrons between insulators was no better than predicting none.", "caveats": ["By our own rule, a cell is partly crystallised if its cations' strongest Bragg peak is over half a perfect crystal's. Glassy ones have 0.15 to 0.4 of it, and some lie between.", "The hybrid's gaps of these glasses can miss those of real films by about 2 eV either way. Silica's is 9.9 eV against a measured 8.9 (Afanas'ev and Stesmans, 2000), and MgO's barriers on GaN are 2.3 eV for holes and 0.1 for electrons, against a measured 1.2 and 2.8 (Supardan and colleagues, 2019)."], "against_photoemission": "This very pair wasn't compared. In the check's ZrO₂ on GaN, the insulator's conduction edge over the channel's valence edge is 0.32 eV below one group's measured value, and the barrier for holes is 0.75 eV above one group's measured value. Nitrogen moves the valence edge, and this design may miss by another amount.", "quench_ps": 13.8, "partly_crystallised": false, "strongest_bragg_peak_of_the_cations": 0.268, "barriers_ev": {"electrons": 1.775, "holes": -0.054}, "r2scan_gap_at_one_k_point_ev": 1.118, "largest_force_left_ev_angstrom": 0.123, "structure_from_learned_potential": {"lattice_angstrom": [[9.567, 5.524, 0.0], [-9.567, 5.524, 0.0], [0.0, 0.0, 46.551]], "sites_fractional": [["Ga", 0.0109, 0.5029, 0.6013], ["Ga", 0.1671, 0.836, 0.6044], ["Ga", 0.9962, 0.9984, 0.6053], ["Ga", 0.1651, 0.3286, 0.6054], ["Ga", 0.3359, 0.665, 0.6059], ["Ga", 0.3315, 0.1674, 0.6027], ["Ga", 0.5015, 0.502, 0.5955], ["Ga", 0.6641, 0.8337, 0.6044], ["Ga", 0.496, 0.9987, 0.6017], ["Ga", 0.6666, 0.3273, 0.6009], ["Ga", 0.8344, 0.6705, 0.6007], ["Ga", 0.8317, 0.1614, 0.6017], ["N", 0.174, 0.6719, 0.5897], ["N", 0.3321, 0.0018, 0.5886], ["N", 0.1628, 0.1629, 0.5897], ["N", 0.3314, 0.4972, 0.5894], ["N", 0.497, 0.8316, 0.5898], ["N", 0.5028, 0.3341, 0.5888], ["N", 0.668, 0.6673, 0.5875], ["N", 0.8318, 0.9961, 0.5886], ["N", 0.6657, 0.163, 0.5879], ["N", 0.8363, 0.5002, 0.5905], ["N", 0.0011, 0.8356, 0.5894], ["N", 0.0001, 0.3313, 0.5893], ["Ga", 0.1689, 0.6687, 0.5474], ["Ga", 0.3329, 0.9998, 0.547], ["Ga", 0.1652, 0.1657, 0.5476], ["Ga", 0.3307, 0.4997, 0.5467], ["Ga", 0.4995, 0.8326, 0.5476], ["Ga", 0.4999, 0.3318, 0.546], ["Ga", 0.6681, 0.6686, 0.5456], ["Ga", 0.8336, 0.9991, 0.5471], ["Ga", 0.6667, 0.1653, 0.5463], ["Ga", 0.8343, 0.5003, 0.547], ["Ga", 0.0016, 0.8353, 0.5472], ["Ga", 0.0001, 0.3325, 0.5471], ["N", 0.0, 0.5, 0.5332], ["N", 0.1667, 0.8333, 0.5332], ["N", 0.0, 0.0, 0.5332], ["N", 0.1667, 0.3333, 0.5332], ["N", 0.3333, 0.6667, 0.5332], ["N", 0.3333, 0.1667, 0.5332], ["N", 0.5, 0.5, 0.5332], ["N", 0.6667, 0.8333, 0.5332], ["N", 0.5, 0.0, 0.5332], ["N", 0.6667, 0.3333, 0.5332], ["N", 0.8333, 0.6667, 0.5332], ["N", 0.8333, 0.1667, 0.5332], ["Ga", 0.0, 0.5, 0.4911], ["Ga", 0.1667, 0.8333, 0.4911], ["Ga", 0.0, 0.0, 0.4911], ["Ga", 0.1667, 0.3333, 0.4911], ["Ga", 0.3333, 0.6667, 0.4911], ["Ga", 0.3333, 0.1667, 0.4911], ["Ga", 0.5, 0.5, 0.4911], ["Ga", 0.6667, 0.8333, 0.4911], ["Ga", 0.5, 0.0, 0.4911], ["Ga", 0.6667, 0.3333, 0.4911], ["Ga", 0.8333, 0.6667, 0.4911], ["Ga", 0.8333, 0.1667, 0.4911], ["N", 0.1667, 0.6667, 0.4774], ["N", 0.3333, 1.0, 0.4774], ["N", 0.1667, 0.1667, 0.4774], ["N", 0.3333, 0.5, 0.4774], ["N", 0.5, 0.8333, 0.4774], ["N", 0.5, 0.3333, 0.4774], ["N", 0.6667, 0.6667, 0.4774], ["N", 0.8333, 1.0, 0.4774], ["N", 0.6667, 0.1667, 0.4774], ["N", 0.8333, 0.5, 0.4774], ["N", 0.0, 0.8333, 0.4774], ["N", 1.0, 0.3333, 0.4774], ["Ga", 0.1667, 0.6667, 0.4354], ["Ga", 0.3333, 1.0, 0.4354], ["Ga", 0.1667, 0.1667, 0.4354], ["Ga", 0.3333, 0.5, 0.4354], ["Ga", 0.5, 0.8333, 0.4354], ["Ga", 0.5, 0.3333, 0.4354], ["Ga", 0.6667, 0.6667, 0.4354], ["Ga", 0.8333, 1.0, 0.4354], ["Ga", 0.6667, 0.1667, 0.4354], ["Ga", 0.8333, 0.5, 0.4354], ["Ga", 0.0, 0.8333, 0.4354], ["Ga", 1.0, 0.3333, 0.4354], ["N", 0.0, 0.5, 0.4216], ["N", 0.1667, 0.8333, 0.4216], ["N", 0.0, 0.0, 0.4216], ["N", 0.1667, 0.3333, 0.4216], ["N", 0.3333, 0.6667, 0.4216], ["N", 0.3333, 0.1667, 0.4216], ["N", 0.5, 0.5, 0.4216], ["N", 0.6667, 0.8333, 0.4216], ["N", 0.5, 0.0, 0.4216], ["N", 0.6667, 0.3333, 0.4216], ["N", 0.8333, 0.6667, 0.4216], ["N", 0.8333, 0.1667, 0.4216], ["Ga", 0.0, 0.5, 0.3796], ["Ga", 0.1667, 0.8333, 0.3796], ["Ga", 0.0, 0.0, 0.3796], ["Ga", 0.1667, 0.3333, 0.3796], ["Ga", 0.3333, 0.6667, 0.3796], ["Ga", 0.3333, 0.1667, 0.3796], ["Ga", 0.5, 0.5, 0.3796], ["Ga", 0.6667, 0.8333, 0.3796], ["Ga", 0.5, 0.0, 0.3796], ["Ga", 0.6667, 0.3333, 0.3796], ["Ga", 0.8333, 0.6667, 0.3796], ["Ga", 0.8333, 0.1667, 0.3796], ["N", 0.1667, 0.6667, 0.3658], ["N", 0.3333, 1.0, 0.3658], ["N", 0.1667, 0.1667, 0.3658], ["N", 0.3333, 0.5, 0.3658], ["N", 0.5, 0.8333, 0.3658], ["N", 0.5, 0.3333, 0.3658], ["N", 0.6667, 0.6667, 0.3658], ["N", 0.8333, 1.0, 0.3658], ["N", 0.6667, 0.1667, 0.3658], ["N", 0.8333, 0.5, 0.3658], ["N", 0.0, 0.8333, 0.3658], ["N", 1.0, 0.3333, 0.3658], ["H", 0.3333, 1.0, 0.3439], ["H", 0.1667, 0.1667, 0.3439], ["H", 0.3333, 0.5, 0.3439], ["H", 0.5, 0.8333, 0.3439], ["H", 0.6667, 0.6667, 0.3439], ["H", 0.6667, 0.1667, 0.3439], ["H", 0.8333, 0.5, 0.3439], ["H", 0.0, 0.8333, 0.3439], ["H", 1.0, 0.3333, 0.3439], ["Ga", 0.9966, 0.5006, 0.0009], ["Ga", 0.1719, 0.8351, 0.9992], ["Ga", 0.0023, 0.9999, 0.0032], ["Ga", 0.1728, 0.337, 0.9998], ["Ga", 0.3285, 0.6605, 0.0004], ["Ga", 0.3361, 0.1676, 0.0012], ["Ga", 0.4996, 0.5035, 0.9987], ["Ga", 0.6663, 0.8333, 0.0008], ["Ga", 0.5037, 0.9988, 0.001], ["Ga", 0.6652, 0.3339, 0.0012], ["Ga", 0.8326, 0.6703, 0.0004], ["Ga", 0.8391, 0.168, 0.0006], ["N", 0.1655, 0.6657, 0.0142], ["N", 0.3384, 0.0019, 0.0137], ["N", 0.1699, 0.1693, 0.0144], ["N", 0.335, 0.5005, 0.0145], ["N", 0.4963, 0.8297, 0.0133], ["N", 0.5003, 0.3366, 0.0134], ["N", 0.6652, 0.6673, 0.0141], ["N", 0.8339, 0.9995, 0.0144], ["N", 0.6703, 0.1685, 0.0135], ["N", 0.8301, 0.5001, 0.014], ["N", 0.0031, 0.8329, 0.0148], ["N", 0.0041, 0.336, 0.0129], ["Ga", 0.1667, 0.6669, 0.0558], ["Ga", 0.3334, 0.9997, 0.0559], ["Ga", 0.1674, 0.1676, 0.0562], ["Ga", 0.3339, 0.5001, 0.056], ["Ga", 0.4991, 0.8323, 0.0558], ["Ga", 0.5001, 0.3345, 0.0558], ["Ga", 0.6663, 0.6664, 0.0558], ["Ga", 0.8332, 0.9996, 0.0563], ["Ga", 0.6673, 0.1671, 0.0559], ["Ga", 0.8332, 0.5005, 0.056], ["Ga", 0.0006, 0.8326, 0.0561], ["Ga", 0.0012, 0.3341, 0.0556], ["N", 0.0, 0.5, 0.0695], ["N", 0.1667, 0.8333, 0.0695], ["N", 0.0, 0.0, 0.0695], ["N", 0.1667, 0.3333, 0.0695], ["N", 0.3333, 0.6667, 0.0695], ["N", 0.3333, 0.1667, 0.0695], ["N", 0.5, 0.5, 0.0695], ["N", 0.6667, 0.8333, 0.0695], ["N", 0.5, 0.0, 0.0695], ["N", 0.6667, 0.3333, 0.0695], ["N", 0.8333, 0.6667, 0.0695], ["N", 0.8333, 0.1667, 0.0695], ["Ga", 0.0, 0.5, 0.1116], ["Ga", 0.1667, 0.8333, 0.1116], ["Ga", 0.0, 0.0, 0.1116], ["Ga", 0.1667, 0.3333, 0.1116], ["Ga", 0.3333, 0.6667, 0.1116], ["Ga", 0.3333, 0.1667, 0.1116], ["Ga", 0.5, 0.5, 0.1116], ["Ga", 0.6667, 0.8333, 0.1116], ["Ga", 0.5, 0.0, 0.1116], ["Ga", 0.6667, 0.3333, 0.1116], ["Ga", 0.8333, 0.6667, 0.1116], ["Ga", 0.8333, 0.1667, 0.1116], ["N", 0.1667, 0.6667, 0.1253], ["N", 0.3333, 1.0, 0.1253], ["N", 0.1667, 0.1667, 0.1253], ["N", 0.3333, 0.5, 0.1253], ["N", 0.5, 0.8333, 0.1253], ["N", 0.5, 0.3333, 0.1253], ["N", 0.6667, 0.6667, 0.1253], ["N", 0.8333, 1.0, 0.1253], ["N", 0.6667, 0.1667, 0.1253], ["N", 0.8333, 0.5, 0.1253], ["N", 0.0, 0.8333, 0.1253], ["N", 1.0, 0.3333, 0.1253], ["Ga", 0.1667, 0.6667, 0.1674], ["Ga", 0.3333, 1.0, 0.1674], ["Ga", 0.1667, 0.1667, 0.1674], ["Ga", 0.3333, 0.5, 0.1674], ["Ga", 0.5, 0.8333, 0.1674], ["Ga", 0.5, 0.3333, 0.1674], ["Ga", 0.6667, 0.6667, 0.1674], ["Ga", 0.8333, 1.0, 0.1674], ["Ga", 0.6667, 0.1667, 0.1674], ["Ga", 0.8333, 0.5, 0.1674], ["Ga", 0.0, 0.8333, 0.1674], ["Ga", 1.0, 0.3333, 0.1674], ["N", 0.0, 0.5, 0.1811], ["N", 0.1667, 0.8333, 0.1811], ["N", 0.0, 0.0, 0.1811], ["N", 0.1667, 0.3333, 0.1811], ["N", 0.3333, 0.6667, 0.1811], ["N", 0.3333, 0.1667, 0.1811], ["N", 0.5, 0.5, 0.1811], ["N", 0.6667, 0.8333, 0.1811], ["N", 0.5, 0.0, 0.1811], ["N", 0.6667, 0.3333, 0.1811], ["N", 0.8333, 0.6667, 0.1811], ["N", 0.8333, 0.1667, 0.1811], ["Ga", 0.0, 0.5, 0.2232], ["Ga", 0.1667, 0.8333, 0.2232], ["Ga", 0.0, 0.0, 0.2232], ["Ga", 0.1667, 0.3333, 0.2232], ["Ga", 0.3333, 0.6667, 0.2232], ["Ga", 0.3333, 0.1667, 0.2232], ["Ga", 0.5, 0.5, 0.2232], ["Ga", 0.6667, 0.8333, 0.2232], ["Ga", 0.5, 0.0, 0.2232], ["Ga", 0.6667, 0.3333, 0.2232], ["Ga", 0.8333, 0.6667, 0.2232], ["Ga", 0.8333, 0.1667, 0.2232], ["N", 0.1667, 0.6667, 0.2369], ["N", 0.3333, 1.0, 0.2369], ["N", 0.1667, 0.1667, 0.2369], ["N", 0.3333, 0.5, 0.2369], ["N", 0.5, 0.8333, 0.2369], ["N", 0.5, 0.3333, 0.2369], ["N", 0.6667, 0.6667, 0.2369], ["N", 0.8333, 1.0, 0.2369], ["N", 0.6667, 0.1667, 0.2369], ["N", 0.8333, 0.5, 0.2369], ["N", 0.0, 0.8333, 0.2369], ["N", 1.0, 0.3333, 0.2369], ["H", 0.3333, 1.0, 0.2588], ["H", 0.1667, 0.1667, 0.2588], ["H", 0.3333, 0.5, 0.2588], ["H", 0.5, 0.8333, 0.2588], ["H", 0.6667, 0.6667, 0.2588], ["H", 0.6667, 0.1667, 0.2588], ["H", 0.8333, 0.5, 0.2588], ["H", 0.0, 0.8333, 0.2588], ["H", 1.0, 0.3333, 0.2588], ["Zr", 0.7687, 0.8955, 0.7282], ["O", 0.7658, 0.7563, 0.6934], ["Zr", 0.0725, 0.5055, 0.8774], ["O", 0.3062, 0.984, 0.823], ["Zr", 0.5086, 0.6992, 0.6749], ["O", 0.8582, 0.0965, 0.8085], ["O", 0.2562, 0.253, 0.7546], ["O", 0.1685, 0.2362, 0.8118], ["O", 0.1939, 0.4232, 0.9073], ["O", 0.8536, 0.7812, 0.8618], ["O", 0.8503, 0.1539, 0.9612], ["O", 0.9585, 0.9822, 0.6455], ["Al", 0.5553, 0.6847, 0.8344], ["O", 0.6633, 0.3348, 0.861], ["O", 0.0701, 0.9752, 0.8145], ["Zr", 0.7156, 0.0234, 0.936], ["Zr", 0.6536, 0.5477, 0.7136], ["Al", 0.7638, 0.2914, 0.8841], ["O", 0.6599, 0.6802, 0.7468], ["Al", 0.1803, 0.1639, 0.9488], ["N", 0.0167, 0.3964, 0.7983], ["O", 0.4976, 0.9602, 0.802], ["O", 0.4093, 0.5385, 0.8169], ["O", 0.472, 0.0641, 0.7459], ["O", 0.5968, 0.8666, 0.7046], ["Al", 0.3196, 0.5049, 0.938], ["O", 0.8029, 0.1306, 0.6413], ["Al", 0.0357, 0.8033, 0.7582], ["O", 0.7035, 0.5698, 0.9092], ["O", 0.6531, 0.3375, 0.9594], ["O", 0.0877, 0.5784, 0.7071], ["N", 0.1567, 0.3181, 0.6454], ["Zr", 0.0844, 0.0934, 0.777], ["Al", 0.1697, 0.3407, 0.7385], ["O", 0.0493, 0.1391, 0.8634], ["O", 0.1547, 0.7428, 0.7491], ["Zr", 0.1034, 0.8079, 0.8293], ["N", 0.3141, 0.1505, 0.697], ["O", 0.9808, 0.5154, 0.9607], ["N", 0.2405, 0.7238, 0.8073], ["Zr", 0.3276, 0.0098, 0.6667], ["O", 0.6457, 0.1424, 0.6944], ["O", 0.501, 0.0304, 0.6415], ["O", 0.1774, 0.8668, 0.6431], ["Al", 0.249, 0.6631, 0.7302], ["N", 0.1636, 0.8203, 0.9588], ["N", 0.9744, 0.5999, 0.8507], ["Zr", 0.9578, 0.9486, 0.8856], ["O", 0.2701, 0.8034, 0.8633], ["O", 0.4588, 0.6392, 0.9161], ["N", 0.164, 0.3315, 0.6991], ["Zr", 0.7686, 0.5697, 0.8649], ["O", 0.9114, 0.0432, 0.7033], ["Al", 0.3854, 0.855, 0.8322], ["O", 0.92, 0.3229, 0.6804], ["O", 0.3395, 0.1663, 0.9599], ["Zr", 0.6666, 0.9412, 0.7976], ["O", 0.407, 0.8068, 0.7467], ["Zr", 0.23, 0.5384, 0.7996], ["Zr", 0.8062, 0.5094, 0.9393], ["Al", 0.8148, 0.8145, 0.6574], ["O", 0.2111, 0.3303, 0.9606], ["O", 0.0301, 0.529, 0.6416], ["O", 0.0155, 0.8413, 0.9131], ["O", 0.3149, 0.3049, 0.8663], ["Zr", 0.8439, 0.2349, 0.7726], ["O", 0.5736, 0.5668, 0.8574], ["Zr", 0.8485, 0.5034, 0.6556], ["O", 0.6575, 0.8475, 0.961], ["O", 0.3357, 0.6343, 0.6452], ["N", 0.9724, 0.7106, 0.7942], ["O", 0.6941, 0.3156, 0.6413], ["Al", 0.6652, 0.1474, 0.656], ["O", 0.4428, 0.2815, 0.8231], ["Al", 0.1746, 0.2752, 0.8887], ["O", 0.8801, 0.6472, 0.7424], ["Zr", 0.1608, 0.4957, 0.6742], ["O", 0.2738, 0.6109, 0.9613], ["O", 0.7835, 0.9158, 0.9107], ["O", 0.3716, 0.9132, 0.696], ["Zr", 0.2086, 0.8626, 0.898], ["O", 0.5343, 0.0175, 0.9601], ["O", 0.9259, 0.8934, 0.7601], ["Al", 0.0101, 0.8382, 0.9508], ["O", 0.3512, 0.1921, 0.6415], ["Al", 0.4298, 0.4205, 0.8402], ["O", 0.8603, 0.4615, 0.9014], ["O", 0.5244, 0.8203, 0.8408], ["Al", 0.7877, 0.3023, 0.7047], ["N", 0.8338, 0.6893, 0.9598], ["O", 0.5541, 0.3746, 0.7377], ["O", 0.8636, 0.3659, 0.7389], ["Al", 0.936, 0.5441, 0.7251], ["O", 0.226, 0.5125, 0.7542], ["N", 0.7125, 0.0116, 0.7572], ["Zr", 0.9094, 0.5049, 0.8101], ["O", 0.1338, 0.1384, 0.9132], ["O", 0.1417, 0.9529, 0.867], ["Al", 0.6206, 0.3235, 0.8222], ["Al", 0.1477, 0.6536, 0.9487], ["O", 0.6858, 0.7682, 0.8071], ["O", 0.0405, 0.0055, 0.9638], ["Zr", 0.3327, 0.9007, 0.7728], ["Zr", 0.6364, 0.6884, 0.9313], ["O", 0.1986, 0.9884, 0.7624], ["Zr", 0.977, 0.1709, 0.6702], ["N", 0.4999, 0.5052, 0.6833], ["N", 0.9184, 0.2989, 0.8691], ["N", 0.7186, 0.519, 0.8157], ["Zr", 0.4977, 0.1474, 0.9381], ["O", 0.1706, 0.4651, 0.8456], ["O", 0.0136, 0.2114, 0.7567], ["N", 0.7932, 0.4745, 0.6967], ["O", 0.6698, 0.1652, 0.9122], ["N", 0.7363, 0.2845, 0.8017], ["Zr", 0.3843, 0.1865, 0.7366], ["Zr", 0.2369, 0.1242, 0.8372], ["Zr", 0.7678, 0.6699, 0.7833], ["O", 0.3272, 0.6287, 0.6998], ["O", 0.4894, 0.5311, 0.9597], ["O", 0.148, 0.6589, 0.9112], ["N", 0.6521, 0.793, 0.6427], ["Zr", 0.3209, 0.3137, 0.6735], ["Al", 0.5115, 0.956, 0.7203], ["O", 0.3752, 0.0424, 0.9071], ["Zr", 0.0013, 0.26, 0.8331], ["O", 0.8373, 0.6728, 0.6417]]}, "structure_after_r2scan": {"lattice_angstrom": [[9.567, 5.524, 0.0], [-9.567, 5.524, 0.0], [0.0, 0.0, 46.551]], "sites_fractional": [["Ga", 0.0115, 0.5035, 0.6012], ["Ga", 0.1701, 0.8371, 0.6048], ["Ga", 0.997, 0.9984, 0.6054], ["Ga", 0.1655, 0.3282, 0.6055], ["Ga", 0.3364, 0.6654, 0.6058], ["Ga", 0.3329, 0.1674, 0.6032], ["Ga", 0.5028, 0.5035, 0.5969], ["Ga", 0.6646, 0.8343, 0.6049], ["Ga", 0.4986, 0.0012, 0.6022], ["Ga", 0.6695, 0.3306, 0.6009], ["Ga", 0.8361, 0.6717, 0.6009], ["Ga", 0.8325, 0.1624, 0.6016], ["N", 0.1751, 0.6727, 0.5894], ["N", 0.3343, 0.0028, 0.5887], ["N", 0.1641, 0.1627, 0.5897], ["N", 0.3326, 0.4978, 0.5894], ["N", 0.4981, 0.8331, 0.59], ["N", 0.504, 0.3353, 0.589], ["N", 0.6693, 0.6682, 0.5877], ["N", 0.8329, 0.9968, 0.5887], ["N", 0.6673, 0.1652, 0.5878], ["N", 0.8383, 0.5025, 0.5897], ["N", 0.0036, 0.8366, 0.5895], ["N", 0.0008, 0.3319, 0.5891], ["Ga", 0.1691, 0.669, 0.5476], ["Ga", 0.3331, 1.0, 0.5473], ["Ga", 0.1653, 0.1656, 0.5479], ["Ga", 0.3311, 0.4997, 0.5471], ["Ga", 0.4995, 0.8329, 0.5479], ["Ga", 0.4999, 0.3322, 0.5465], ["Ga", 0.6681, 0.6685, 0.5461], ["Ga", 0.8336, 0.9991, 0.5474], ["Ga", 0.6667, 0.1655, 0.5465], ["Ga", 0.8345, 0.5007, 0.5471], ["Ga", 0.0019, 0.8355, 0.5476], ["Ga", 0.0001, 0.3326, 0.5473], ["N", 0.0, 0.5, 0.5332], ["N", 0.1667, 0.8333, 0.5332], ["N", 0.0, 0.0, 0.5332], ["N", 0.1667, 0.3333, 0.5332], ["N", 0.3333, 0.6667, 0.5332], ["N", 0.3333, 0.1667, 0.5332], ["N", 0.5, 0.5, 0.5332], ["N", 0.6667, 0.8333, 0.5332], ["N", 0.5, 0.0, 0.5332], ["N", 0.6667, 0.3333, 0.5332], ["N", 0.8333, 0.6667, 0.5332], ["N", 0.8333, 0.1667, 0.5332], ["Ga", 0.0, 0.5, 0.4911], ["Ga", 0.1667, 0.8333, 0.4911], ["Ga", 0.0, 0.0, 0.4911], ["Ga", 0.1667, 0.3333, 0.4911], ["Ga", 0.3333, 0.6667, 0.4911], ["Ga", 0.3333, 0.1667, 0.4911], ["Ga", 0.5, 0.5, 0.4911], ["Ga", 0.6667, 0.8333, 0.4911], ["Ga", 0.5, 0.0, 0.4911], ["Ga", 0.6667, 0.3333, 0.4911], ["Ga", 0.8333, 0.6667, 0.4911], ["Ga", 0.8333, 0.1667, 0.4911], ["N", 0.1667, 0.6667, 0.4774], ["N", 0.3333, 1.0, 0.4774], ["N", 0.1667, 0.1667, 0.4774], ["N", 0.3333, 0.5, 0.4774], ["N", 0.5, 0.8333, 0.4774], ["N", 0.5, 0.3333, 0.4774], ["N", 0.6667, 0.6667, 0.4774], ["N", 0.8333, 1.0, 0.4774], ["N", 0.6667, 0.1667, 0.4774], ["N", 0.8333, 0.5, 0.4774], ["N", 0.0, 0.8333, 0.4774], ["N", 1.0, 0.3333, 0.4774], ["Ga", 0.1667, 0.6667, 0.4354], ["Ga", 0.3333, 1.0, 0.4354], ["Ga", 0.1667, 0.1667, 0.4354], ["Ga", 0.3333, 0.5, 0.4354], ["Ga", 0.5, 0.8333, 0.4354], ["Ga", 0.5, 0.3333, 0.4354], ["Ga", 0.6667, 0.6667, 0.4354], ["Ga", 0.8333, 1.0, 0.4354], ["Ga", 0.6667, 0.1667, 0.4354], ["Ga", 0.8333, 0.5, 0.4354], ["Ga", 0.0, 0.8333, 0.4354], ["Ga", 1.0, 0.3333, 0.4354], ["N", 0.0, 0.5, 0.4216], ["N", 0.1667, 0.8333, 0.4216], ["N", 0.0, 0.0, 0.4216], ["N", 0.1667, 0.3333, 0.4216], ["N", 0.3333, 0.6667, 0.4216], ["N", 0.3333, 0.1667, 0.4216], ["N", 0.5, 0.5, 0.4216], ["N", 0.6667, 0.8333, 0.4216], ["N", 0.5, 0.0, 0.4216], ["N", 0.6667, 0.3333, 0.4216], ["N", 0.8333, 0.6667, 0.4216], ["N", 0.8333, 0.1667, 0.4216], ["Ga", 0.0, 0.5, 0.3796], ["Ga", 0.1667, 0.8333, 0.3796], ["Ga", 0.0, 0.0, 0.3796], ["Ga", 0.1667, 0.3333, 0.3796], ["Ga", 0.3333, 0.6667, 0.3796], ["Ga", 0.3333, 0.1667, 0.3796], ["Ga", 0.5, 0.5, 0.3796], ["Ga", 0.6667, 0.8333, 0.3796], ["Ga", 0.5, 0.0, 0.3796], ["Ga", 0.6667, 0.3333, 0.3796], ["Ga", 0.8333, 0.6667, 0.3796], ["Ga", 0.8333, 0.1667, 0.3796], ["N", 0.1667, 0.6667, 0.3658], ["N", 0.3333, 1.0, 0.3658], ["N", 0.1667, 0.1667, 0.3658], ["N", 0.3333, 0.5, 0.3658], ["N", 0.5, 0.8333, 0.3658], ["N", 0.5, 0.3333, 0.3658], ["N", 0.6667, 0.6667, 0.3658], ["N", 0.8333, 1.0, 0.3658], ["N", 0.6667, 0.1667, 0.3658], ["N", 0.8333, 0.5, 0.3658], ["N", 0.0, 0.8333, 0.3658], ["N", 1.0, 0.3333, 0.3658], ["H", 0.3333, 1.0, 0.3439], ["H", 0.1667, 0.1667, 0.3439], ["H", 0.3333, 0.5, 0.3439], ["H", 0.5, 0.8333, 0.3439], ["H", 0.6667, 0.6667, 0.3439], ["H", 0.6667, 0.1667, 0.3439], ["H", 0.8333, 0.5, 0.3439], ["H", 0.0, 0.8333, 0.3439], ["H", 1.0, 0.3333, 0.3439], ["Ga", 0.9945, 0.5001, 0.0004], ["Ga", 0.1697, 0.8341, 0.9987], ["Ga", 0.0003, 0.9993, 0.003], ["Ga", 0.171, 0.3365, 0.9996], ["Ga", 0.3261, 0.6597, 0.9998], ["Ga", 0.3338, 0.1675, 0.0008], ["Ga", 0.4975, 0.503, 0.9982], ["Ga", 0.6643, 0.8327, 0.0003], ["Ga", 0.502, 0.9982, 0.0007], ["Ga", 0.6633, 0.3333, 0.0007], ["Ga", 0.8303, 0.6695, 0.9999], ["Ga", 0.8371, 0.1673, 0.9999], ["N", 0.1638, 0.665, 0.0141], ["N", 0.3368, 0.0019, 0.0134], ["N", 0.1681, 0.1687, 0.0144], ["N", 0.3333, 0.5002, 0.0143], ["N", 0.4944, 0.829, 0.0132], ["N", 0.4985, 0.3362, 0.0132], ["N", 0.663, 0.6668, 0.0139], ["N", 0.832, 0.9991, 0.0142], ["N", 0.6689, 0.1681, 0.0133], ["N", 0.8284, 0.4993, 0.0139], ["N", 0.0014, 0.8326, 0.0147], ["N", 0.0023, 0.3354, 0.0127], ["Ga", 0.1665, 0.6668, 0.0556], ["Ga", 0.3332, 0.9997, 0.0556], ["Ga", 0.1673, 0.1676, 0.0561], ["Ga", 0.3337, 0.5002, 0.0557], ["Ga", 0.4987, 0.8321, 0.0556], ["Ga", 0.4998, 0.3345, 0.0555], ["Ga", 0.666, 0.6663, 0.0555], ["Ga", 0.8328, 0.9996, 0.056], ["Ga", 0.6672, 0.1671, 0.0556], ["Ga", 0.8328, 0.5004, 0.0558], ["Ga", 0.0003, 0.8324, 0.0559], ["Ga", 0.0009, 0.334, 0.0553], ["N", 0.0, 0.5, 0.0695], ["N", 0.1667, 0.8333, 0.0695], ["N", 0.0, 0.0, 0.0695], ["N", 0.1667, 0.3333, 0.0695], ["N", 0.3333, 0.6667, 0.0695], ["N", 0.3333, 0.1667, 0.0695], ["N", 0.5, 0.5, 0.0695], ["N", 0.6667, 0.8333, 0.0695], ["N", 0.5, 0.0, 0.0695], ["N", 0.6667, 0.3333, 0.0695], ["N", 0.8333, 0.6667, 0.0695], ["N", 0.8333, 0.1667, 0.0695], ["Ga", 0.0, 0.5, 0.1116], ["Ga", 0.1667, 0.8333, 0.1116], ["Ga", 0.0, 0.0, 0.1116], ["Ga", 0.1667, 0.3333, 0.1116], ["Ga", 0.3333, 0.6667, 0.1116], ["Ga", 0.3333, 0.1667, 0.1116], ["Ga", 0.5, 0.5, 0.1116], ["Ga", 0.6667, 0.8333, 0.1116], ["Ga", 0.5, 0.0, 0.1116], ["Ga", 0.6667, 0.3333, 0.1116], ["Ga", 0.8333, 0.6667, 0.1116], ["Ga", 0.8333, 0.1667, 0.1116], ["N", 0.1667, 0.6667, 0.1253], ["N", 0.3333, 1.0, 0.1253], ["N", 0.1667, 0.1667, 0.1253], ["N", 0.3333, 0.5, 0.1253], ["N", 0.5, 0.8333, 0.1253], ["N", 0.5, 0.3333, 0.1253], ["N", 0.6667, 0.6667, 0.1253], ["N", 0.8333, 1.0, 0.1253], ["N", 0.6667, 0.1667, 0.1253], ["N", 0.8333, 0.5, 0.1253], ["N", 0.0, 0.8333, 0.1253], ["N", 1.0, 0.3333, 0.1253], ["Ga", 0.1667, 0.6667, 0.1674], ["Ga", 0.3333, 1.0, 0.1674], ["Ga", 0.1667, 0.1667, 0.1674], ["Ga", 0.3333, 0.5, 0.1674], ["Ga", 0.5, 0.8333, 0.1674], ["Ga", 0.5, 0.3333, 0.1674], ["Ga", 0.6667, 0.6667, 0.1674], ["Ga", 0.8333, 1.0, 0.1674], ["Ga", 0.6667, 0.1667, 0.1674], ["Ga", 0.8333, 0.5, 0.1674], ["Ga", 0.0, 0.8333, 0.1674], ["Ga", 1.0, 0.3333, 0.1674], ["N", 0.0, 0.5, 0.1811], ["N", 0.1667, 0.8333, 0.1811], ["N", 0.0, 0.0, 0.1811], ["N", 0.1667, 0.3333, 0.1811], ["N", 0.3333, 0.6667, 0.1811], ["N", 0.3333, 0.1667, 0.1811], ["N", 0.5, 0.5, 0.1811], ["N", 0.6667, 0.8333, 0.1811], ["N", 0.5, 0.0, 0.1811], ["N", 0.6667, 0.3333, 0.1811], ["N", 0.8333, 0.6667, 0.1811], ["N", 0.8333, 0.1667, 0.1811], ["Ga", 0.0, 0.5, 0.2232], ["Ga", 0.1667, 0.8333, 0.2232], ["Ga", 0.0, 0.0, 0.2232], ["Ga", 0.1667, 0.3333, 0.2232], ["Ga", 0.3333, 0.6667, 0.2232], ["Ga", 0.3333, 0.1667, 0.2232], ["Ga", 0.5, 0.5, 0.2232], ["Ga", 0.6667, 0.8333, 0.2232], ["Ga", 0.5, 0.0, 0.2232], ["Ga", 0.6667, 0.3333, 0.2232], ["Ga", 0.8333, 0.6667, 0.2232], ["Ga", 0.8333, 0.1667, 0.2232], ["N", 0.1667, 0.6667, 0.2369], ["N", 0.3333, 1.0, 0.2369], ["N", 0.1667, 0.1667, 0.2369], ["N", 0.3333, 0.5, 0.2369], ["N", 0.5, 0.8333, 0.2369], ["N", 0.5, 0.3333, 0.2369], ["N", 0.6667, 0.6667, 0.2369], ["N", 0.8333, 1.0, 0.2369], ["N", 0.6667, 0.1667, 0.2369], ["N", 0.8333, 0.5, 0.2369], ["N", 0.0, 0.8333, 0.2369], ["N", 1.0, 0.3333, 0.2369], ["H", 0.3333, 1.0, 0.2588], ["H", 0.1667, 0.1667, 0.2588], ["H", 0.3333, 0.5, 0.2588], ["H", 0.5, 0.8333, 0.2588], ["H", 0.6667, 0.6667, 0.2588], ["H", 0.6667, 0.1667, 0.2588], ["H", 0.8333, 0.5, 0.2588], ["H", 0.0, 0.8333, 0.2588], ["H", 1.0, 0.3333, 0.2588], ["Zr", 0.7572, 0.8881, 0.7278], ["O", 0.7601, 0.7527, 0.6939], ["Zr", 0.0568, 0.4967, 0.8769], ["O", 0.2624, 0.9666, 0.8182], ["Zr", 0.505, 0.6942, 0.6753], ["O", 0.8248, 0.0897, 0.8089], ["O", 0.2396, 0.2352, 0.7538], ["O", 0.1529, 0.2338, 0.8106], ["O", 0.1904, 0.4208, 0.9076], ["O", 0.8707, 0.7796, 0.8598], ["O", 0.8454, 0.1518, 0.9606], ["O", 0.9563, 0.9806, 0.6453], ["Al", 0.5409, 0.6767, 0.8347], ["O", 0.652, 0.328, 0.8608], ["O", 0.0406, 0.9749, 0.8158], ["Zr", 0.7099, 0.0206, 0.9355], ["Zr", 0.6489, 0.5404, 0.7145], ["Al", 0.752, 0.2847, 0.884], ["O", 0.6423, 0.6705, 0.747], ["Al", 0.174, 0.1621, 0.9484], ["N", 0.9983, 0.3822, 0.7984], ["O", 0.466, 0.9438, 0.8037], ["O", 0.3991, 0.5276, 0.8174], ["O", 0.4429, 0.0423, 0.7496], ["O", 0.5825, 0.8541, 0.7063], ["Al", 0.3153, 0.5035, 0.9376], ["O", 0.8042, 0.1346, 0.6409], ["Al", 0.0089, 0.7916, 0.7586], ["O", 0.6988, 0.5686, 0.9092], ["O", 0.6487, 0.3358, 0.9595], ["O", 0.0854, 0.5731, 0.7054], ["N", 0.1556, 0.3163, 0.6453], ["Zr", 0.0664, 0.0808, 0.7765], ["Al", 0.153, 0.3224, 0.7377], ["O", 0.039, 0.137, 0.8637], ["O", 0.1106, 0.7077, 0.7484], ["Zr", 0.067, 0.8046, 0.8317], ["N", 0.3105, 0.1435, 0.6973], ["O", 0.9757, 0.5132, 0.9605], ["N", 0.2202, 0.6975, 0.8063], ["Zr", 0.3359, 0.0076, 0.6681], ["O", 0.6521, 0.163, 0.6936], ["O", 0.5081, 0.0377, 0.6415], ["O", 0.1869, 0.8659, 0.6434], ["Al", 0.2368, 0.6412, 0.7301], ["N", 0.1579, 0.8173, 0.9585], ["N", 0.9592, 0.586, 0.8495], ["Zr", 0.9537, 0.9485, 0.8854], ["O", 0.2466, 0.7982, 0.8618], ["O", 0.4547, 0.64, 0.9161], ["N", 0.1563, 0.3192, 0.6984], ["Zr", 0.7592, 0.5614, 0.8638], ["O", 0.896, 0.0348, 0.7025], ["Al", 0.3572, 0.8231, 0.8319], ["O", 0.9233, 0.3272, 0.6795], ["O", 0.3336, 0.1647, 0.9597], ["Zr", 0.6379, 0.932, 0.7971], ["O", 0.3775, 0.7853, 0.7488], ["Zr", 0.2144, 0.5156, 0.7995], ["Zr", 0.7999, 0.5061, 0.9386], ["Al", 0.8125, 0.8141, 0.6581], ["O", 0.2061, 0.3283, 0.9605], ["O", 0.033, 0.5301, 0.6409], ["O", 0.0099, 0.8406, 0.9131], ["O", 0.3056, 0.299, 0.8662], ["Zr", 0.826, 0.2279, 0.7717], ["O", 0.5653, 0.5658, 0.8584], ["Zr", 0.8563, 0.5112, 0.6568], ["O", 0.6545, 0.8468, 0.9608], ["O", 0.3352, 0.6337, 0.6449], ["N", 0.9541, 0.7107, 0.7952], ["O", 0.7023, 0.3263, 0.6407], ["Al", 0.6712, 0.1587, 0.6563], ["O", 0.4318, 0.2744, 0.8231], ["Al", 0.1669, 0.2735, 0.8884], ["O", 0.8546, 0.6355, 0.7438], ["Zr", 0.1595, 0.4911, 0.6732], ["O", 0.2692, 0.61, 0.961], ["O", 0.7747, 0.9098, 0.9098], ["O", 0.3812, 0.9178, 0.6981], ["Zr", 0.2007, 0.8605, 0.8979], ["O", 0.5291, 0.0144, 0.9601], ["O", 0.9027, 0.8851, 0.7606], ["Al", 0.0047, 0.8362, 0.9506], ["O", 0.3522, 0.1902, 0.6418], ["Al", 0.425, 0.4154, 0.8411], ["O", 0.8505, 0.4547, 0.9011], ["O", 0.5011, 0.8041, 0.842], ["Al", 0.7973, 0.3155, 0.7047], ["N", 0.8288, 0.6872, 0.9595], ["O", 0.5472, 0.3651, 0.7375], ["O", 0.8703, 0.3725, 0.7394], ["Al", 0.9488, 0.5593, 0.7276], ["O", 0.2089, 0.4924, 0.7537], ["N", 0.6791, 1.0, 0.756], ["Zr", 0.9022, 0.5018, 0.8083], ["O", 0.126, 0.1358, 0.913], ["O", 0.1417, 0.9641, 0.868], ["Al", 0.6108, 0.3206, 0.8218], ["Al", 0.1417, 0.6504, 0.9479], ["O", 0.667, 0.7647, 0.807], ["O", 0.0358, 0.0036, 0.9636], ["Zr", 0.2949, 0.8784, 0.7749], ["Zr", 0.6325, 0.6878, 0.9307], ["O", 0.1676, 0.9651, 0.7612], ["Zr", 0.974, 0.1687, 0.6703], ["N", 0.4982, 0.5, 0.6825], ["N", 0.9046, 0.2897, 0.8694], ["N", 0.7065, 0.5164, 0.8172], ["Zr", 0.4912, 0.1433, 0.938], ["O", 0.1532, 0.45, 0.8461], ["O", 0.9945, 0.1951, 0.7561], ["N", 0.8025, 0.4867, 0.6975], ["O", 0.6607, 0.1608, 0.9125], ["N", 0.7234, 0.2882, 0.7992], ["Zr", 0.3773, 0.1776, 0.7373], ["Zr", 0.2221, 0.1219, 0.8359], ["Zr", 0.7463, 0.6618, 0.7839], ["O", 0.3234, 0.6176, 0.7], ["O", 0.4847, 0.5286, 0.9593], ["O", 0.1361, 0.6549, 0.9106], ["N", 0.6497, 0.7916, 0.643], ["Zr", 0.3194, 0.3068, 0.674], ["Al", 0.5002, 0.9363, 0.7267], ["O", 0.3709, 0.0347, 0.9074], ["Zr", 0.981, 0.2474, 0.8329], ["O", 0.8397, 0.6759, 0.6417]]}, "definitions": "The barrier for holes is the channel's valence edge less the insulator's, and that for electrons is the insulator's conduction edge less the channel's. By our own rule, the glass's valence edge passes over one filled level for every 20 anions, which in oxides usually puts it 0.2 to 0.7 eV under the highest, and with nitrogen can put it further. Its conduction edge passes over up to as many empty levels that are spread over fewer than ten atoms.", "run_times": ["r²SCAN and HSE06 on the channel's crystal (4 atoms): 11 s on 16 vCPUs (Intel Xeon).", "melt, quench and vibrations of the glass with PET-MAD, 6 runs (111 atoms): 1,572 to 2,628 s each on 4 vCPUs (AMD EPYC).", "r²SCAN relaxation of the glass in the DFT code, 6 runs (111 atoms): 192 to 548 s each on 16 vCPUs (Intel Xeon).", "levels of the glass in the DFT code, once with HSE06 and twice with dielectric-dependent PBE0, 6 runs (111 atoms): 330 to 561 s each on 16 vCPUs (Intel Xeon).", "melt and quench of the insulator on the channel with PET-MAD, 10 runs (295 atoms): 1,022 to 1,912 s each on 16 vCPUs (AMD EPYC).", "r²SCAN relaxation of the stack in the DFT code, 10 runs (385 atoms): 374 to 1,370 s each on 16 vCPUs (AMD EPYC, Intel Xeon)."]}